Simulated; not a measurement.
{"formula": "Ga5P3Te3", "space_group": "Pmm2", "property": "plasma frequency and Fermi velocity", "method": {"name": "r²SCAN+rVV10", "program": "The DFT code and BoltzTraP2 26.3.1", "known_error": "In our tests on 28 metals, its plasma frequencies missed the measured ones by 13% in the median and were mostly too high, most of all in the magnets Fe and FeSn, at 1.7 and 2.6 times the measured."}, "notes": ["BoltzTraP2 interpolated the bands from 351 irreducible k-points. The sums over the Fermi surface are at 300 K, without spin–orbit coupling. The plasma frequency is Drude's, unscreened. All electrons are taken to have one mean free path λ, which isn't calculated. Correlations that make electrons heavier are left out."], "caution": "Some of these results are doubtful; see the notes after them.", "values": {"plasma_frequency_eV": 0.38, "rms_fermi_velocity_1e5_m_per_s": 2.41, "resistivity_times_mean_free_path_1e-16_ohm_m2": 866, "lowest_plasma_frequency_eV": 0.28, "highest_plasma_frequency_eV": 0.47, "resistivity_times_mean_free_path_along_best_axis_1e-16_ohm_m2": 578, "resistivity_times_mean_free_path_along_worst_axis_1e-16_ohm_m2": null}, "structure": {"cell": {"a": 3.973, "b": 12.002, "c": 5.649}, "sites": [["Ga", "1a", 0, 0, 0], ["Ga", "2g", 0, 0.324, 0.0392], ["Ga", "2h", 0.5, 0.1524, 0.4984], ["P", "1c", 0.5, 0, 0.7608], ["P", "2g", 0, 0.1561, 0.2604], ["Te", "1b", 0, 0.5, 0.2984], ["Te", "2h", 0.5, 0.3396, 0.7377]], "relaxed_in": "r²SCAN+rVV10", "starting_structure": "a calculated one, made by putting other elements into a structure from the Materials Project or the Crystallography Open Database and relaxing it with the learned potential PET-OMat"}, "ground_state": {"method": "r²SCAN+rVV10", "program": "dft", "energy_above_hull_meV_per_atom": 39, "magnetic_order": "none"}, "notes_on_the_results": {"notes": ["The plasma frequency is 0.47 eV along a, 0.38 along c and 0.28 along b, with a root mean square of 0.38. On their own k-mesh, these sums have 0.024 states per eV and atom at the Fermi level.", "The resistivity times λ is 578 × 10⁻¹⁶ Ω m² along a, 848 along c and 1800 along b, with a harmonic mean of 866. A product of over 999 isn't given as a value, since it is only rough, and the k-mesh's noise can make it far too low.", "In this method it has few carriers, whose number rests on a slight overlap of the bands, so these figures are only rough.", "The remaining notes are on the crystal's structure and ground state.", "The ground state's bands, in r²SCAN+rVV10, touch or overlap only slightly, and that functional can close a real gap."]}, "run_times": {"this_property": ["r²SCAN+rVV10 single point with band energies, 5 runs (11 atoms, 180 k-points): from 17 s (bands at 60 k-points) to 27 s (bands at 320 k-points) on 16 vCPUs (AMD EPYC), summing to 1.8 min.", "BoltzTraP2, band interpolation and Boltzmann transport, 3 runs (11 atoms, 3 bands): from 2 s (150 irreducible k-points) to 3 s (60 irreducible k-points) on 4 vCPUs (Intel Xeon), summing to 7 s.", "Together these used 29 vCPU-minutes."]}}